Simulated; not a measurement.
{"formula": "Li3YSc2Te6", "space_group": "C2/m", "property": "Bader charges", "method": {"name": "r²SCAN+rVV10, with Bader's analysis of the density", "program": "our DFT code", "known_error": "In our tests on over 100 crystals, our DFT code's and VASP's mean charges of an element differed by 0.01 e in the median, and by about 0.3 e at most, in perchlorates, where our DFT code's match a calculation with all the electrons."}, "notes": ["A Bader charge is not an oxidation state: in a salt it's usually smaller, and in an alloy it also counts how the atoms share the space.", "Our own script averages the atoms' charges, and gives any maximum of the density on a bond between two like atoms of a non-metal or metalloid to those atoms.", "The values leave out spin–orbit coupling.", "The remaining notes are on the crystal's structure and ground state.", "Without spin–orbit coupling, a narrow gap in r²SCAN+rVV10 of a compound of Sb, Te, Hg or Tl can be too wide as well as too narrow.", "With spin–orbit coupling a gap in r²SCAN+rVV10 is usually too narrow, so it needn't be nearer the real one than the gap without."], "values": {"mean_charges_e": {"Li": 0.9, "Y": 1.85, "Sc": 1.71, "Te": -1.33}, "mean_basin_volumes_Å3": {"Li": 4.2, "Y": 16.0, "Sc": 11.9, "Te": 44.6}}, "structure": {"cell": {"a": 7.286, "b": 12.622, "c": 7.369, "beta": 109.28}, "sites": [["Li", "2a", 0, 0, 0], ["Li", "4g", 0, 0.3362, 0], ["Y", "2d", 0, 0.5, 0.5], ["Sc", "4h", 0, 0.1671, 0.5], ["Te", "4i", 0.2375, 0, 0.7479], ["Te", "8j", 0.2448, 0.1726, 0.2528]], "relaxed_in": "r²SCAN+rVV10", "starting_structure": "a calculated one from the Alexandria database"}, "ground_state": {"method": "r²SCAN+rVV10", "program": "our DFT code", "energy_above_hull_meV_per_atom": 15, "magnetic_order": "none"}, "run_times": {"this_property": ["Our DFT code, r²SCAN+rVV10 single point with Bader charges (12 atoms, 5×5×5 k-mesh): 9 s on 16 vCPUs (Intel Xeon)."]}}